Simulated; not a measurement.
{"formula": "HfO2", "crystal": "monoclinic HfO2", "space_group": "P2_1/c", "property": "how much a point defect lowers the lattice thermal conductivity", "of": {"defect": "B on Hf's site", "site": "4e (0.2237, 0.0417, 0.2922)", "charge": -1, "unpaired_electrons": 0, "guest's_distance_from_that_site_in_r²SCAN_Å": 1.25, "masses_amu": {"B": 10.8, "Hf": 178.5}, "1e20_per_cm3_as_percent_of_the_atoms": 0.11}, "series": ["Defects on Hf's site in monoclinic HfO2, at a charge of −1, as scatterers of heat", "B on Hf's site in monoclinic HfO2, at each charge, as a scatterer of heat", "B on Hf's site in different crystals, at a charge of −1, as a scatterer of heat"], "method": {"programs": "VASP 6.6.1 for the forces, phono3py 4.13 for three-phonon scattering and the Boltzmann equation, FourPhonon 1.3 for four-phonon scattering, and our own scripts for the sum over the three lowest branches, isotope scattering (by Tamura's formula), relaxations, force constants and T-matrix", "steps": ["The defect's spin and starting structure were taken from a separate search of ours in VASP, among several structures. By that search's energies in r²SCAN, set against HSE06's band edges, this is its stable charge for Fermi levels from 1.14 to 5.68 eV above the valence-band top, in a gap of 5.68 eV.", "It was relaxed in r²SCAN in supercells of 72 and 144 sites, and from r²SCAN's structure in HSE06 and in PBEsol in 72, each at that method's own lattice constants, in a uniform background charge. Its distances and stretching constants are given for the large supercell in r²SCAN, and for the small one in the other two.", "In each of those, force constants were calculated for the guest and its first neighbours, and for any far-moved or spin-bearing atoms and their neighbours, by moves of ±0.02 Å, with symmetry used for equivalent atoms. In r²SCAN's small supercell that was done for the nearest 16 atoms, out to about the second neighbours, and every method takes the outer ones' part from there. HSE06 and PBEsol take the change from the small supercell to the large one from r²SCAN. Further out, to about 9 Å, the change in the force constants comes from the defect's strain and the pure crystal's third-order constants.", "Each phonon's rate of scattering is the T-matrix's, which holds to all orders for one defect in an endless crystal (after Mingo and others, 2010). It's averaged over the defect's orientations, multiplied by the concentration, and added to the phonon's other rates. A rate that is given for a frequency is a weighted mean over the phonons within about 12% of it, each scaled to it as the fourth power (or within about 20% and as the square, for the pure crystal's). So near a sharp resonance it can be far from the rate at that very frequency. Mass and bonds interfere, so their separate parts don't add up to the whole. A resonance here is a frequency at which one scattering channel's phase shift rises through an odd multiple of π/2, where that channel scatters as strongly as it can. It may be sharp or very broad, and is counted only if the shift goes on by at least 0.1π before it falls back. The shifts are found with the crystal's spectrum smoothed over about 0.2% of its highest frequency, so a resonance that needs a sharper feature of that spectrum, such as a flat band's edge, isn't counted. In 200 tests on coarser grids of frequencies and wavevectors, 96% gave the same result within 3%. In the others the lowest resonance moved by up to 60%, or was found on only one grid.", "The pure crystal was relaxed in each method, at 0 K and with no thermal expansion. HSE06's was relaxed in r²SCAN with the hybrid's change in the forces and stress added, as found in a supercell of 72 atoms.", "Its harmonic force constants come from moving each atom by ±0.02 Å, in r²SCAN in a supercell of 144 atoms. HSE06's and PBEsol's are those, plus the method's own difference from r²SCAN in 72 atoms. Each supercell has one k-point, away from Γ, and a cutoff of 420 eV. The dipoles' long-range part has VASP's Born charges in PBEsol, and the electronic permittivity in r²SCAN from our DFT code. It's multiplied by 1.03 in HSE06 and 0.92 in PBEsol, as fitted to their distant force constants.", "Its third- and fourth-order constants were fitted to the forces in small, randomly shaken supercells, in r²SCAN and in PBEsol. HSE06 has no fit of its own. It takes r²SCAN's, with the third order multiplied by 1.02, the ratio of the two methods' cubic forces in one shaken supercell.", "The conductivity is the lattice's alone, with three-phonon, four-phonon and natural isotope scattering, and is a mean over directions unless one is named. Relaxation times were summed over a mesh of 2,197 wavevectors, except in the three lowest branches, which our own script summed over 6,000 distinct ones that crowd towards Γ. There the three- and four-phonon rates are interpolated, with the three-phonon ones near Γ calculated on meshes two and four times as fine. For longer waves than were calculated, both are taken to fall as the square of the frequency. What the full solution of the Boltzmann equation adds to the relaxation times' result was taken from a mesh of 125 wavevectors, and the tunnelling between branches was added."], "known_error": "This method missed our pass mark against measurements at 300 K. For 11 impurities that give few free carriers, r²SCAN's added thermal resistivity is typically off by a factor of 1.6, either way, where the mark was 1.5. The worst three are off by 2.5 to 3, and the conductivity itself typically by 22%. Of 21 pairs of their samples that differ clearly, 15 are in the right order. A twelfth impurity gave no result. No oxide is in that check. It's much worse for dopants that give free carriers. For five in Si, 3C-SiC and GaN, the measured added resistivity is typically four times r²SCAN's, and can be far more, probably because the carriers' own scattering is left out. So these values aren't those of a crystal with that many free carriers. The change in the force constants is cut off beyond the nearest atoms, in every method alike. Against r²SCAN's own forces for a frozen sound wave, on ten dopants, that put the bonds' part of the scattering off by about 10% in the middle of the acoustic band, and by a typical factor of 1.5 (2.7 at worst) at the lowest frequencies tested, either way. Against published calculations of 12 defects, r²SCAN's added resistivity is within 40% for nine. For three shallow dopants it's about two to four times smaller than theirs, which we haven't explained."}, "results": {"r²SCAN": {"mean_conductivity_at_300_K_without_free_carriers_W_per_m_K": {"pure": 13.1, "1e17 per cm³": 13.1, "1e18 per cm³": 13.0, "1e19 per cm³": 12.6, "1e20 per cm³": 9.87, "1e21 per cm³": 4.75}, "defects_per_cm3_that_lower_it_by": {"a tenth": 3e+19, "half": 4.3e+20}, "with_1e20_defects_per_cm3": {"fall_at_300_K_percent": 25, "added_thermal_resistivity_at_300_K_m_K_per_kW": 25, "conductivity_at_300_K_with_part_of_the_scattering_W_per_m_K": {"the change of mass alone": 12.2, "the change of the bonds alone": 9.4}, "other_conductivities_W_per_m_K": {"along a, at 300 K": {"pure": 13.1, "with_defects": 9.84}, "along b, at 300 K": {"pure": 14.9, "with_defects": 11.1}, "across a and b, at 300 K": {"pure": 11.2, "with_defects": 8.66}, "at 200 K": {"pure": 21.7, "with_defects": 13.9}, "at 400 K": {"pure": 9.51, "with_defects": 7.78}, "at 600 K": {"pure": 6.32, "with_defects": 5.58}, "with boundaries that limit free paths to 20 nm, at 300 K": {"pure": 5.41, "with_defects": 4.43}, "with boundaries that limit free paths to 100 nm, at 300 K": {"pure": 8.42, "with_defects": 6.36}, "with boundaries that limit free paths to 1000 nm, at 300 K": {"pure": 11.4, "with_defects": 8.37}}, "below_which_half_of_the_heat_is_carried_by_relaxation_times_at_300_K": {"frequency_THz": {"pure": 2.3}, "free_path_nm": {"pure": 41}}, "mean_scattering_rates_of_phonons_at_300_K_per_ns": {"1.5 THz": {"by_the_defects": 11, "by_their_mass_alone": 0.87, "by_their_bonds_alone": 14, "in_the_pure_crystal": 40}, "2 THz": {"by_the_defects": 36, "by_their_mass_alone": 2.6, "by_their_bonds_alone": 61, "in_the_pure_crystal": 61}, "3 THz": {"by_the_defects": 83, "by_their_mass_alone": 14, "by_their_bonds_alone": 100, "in_the_pure_crystal": 120}, "4 THz": {"by_the_defects": 94, "by_their_mass_alone": 39, "by_their_bonds_alone": 94, "in_the_pure_crystal": 180}, "6 THz": {"by_the_defects": 110, "by_their_mass_alone": 53, "by_their_bonds_alone": 120, "in_the_pure_crystal": 330}, "8 THz": {"by_the_defects": 120, "by_their_mass_alone": 16, "by_their_bonds_alone": 120, "in_the_pure_crystal": 670}}}, "lowest_resonance": {"frequency_THz": 4.4}, "the_guest's_neighbours": [{"to": "1 O", "distance_Å": 1.37, "stretching_constant_eV_per_Å2": 25.0}, {"to": "1 O", "distance_Å": 1.38, "stretching_constant_eV_per_Å2": 22.1}, {"to": "1 O", "distance_Å": 1.4, "stretching_constant_eV_per_Å2": 19.1}, {"to": "1 Hf", "distance_Å": 2.54, "stretching_constant_eV_per_Å2": 7.8}, {"to": "1 O", "distance_Å": 3.09, "stretching_constant_eV_per_Å2": -0.9}, {"to": "1 O", "distance_Å": 3.21, "stretching_constant_eV_per_Å2": -0.9}, {"to": "2 O", "distance_Å": 3.26, "stretching_constant_eV_per_Å2": -0.7}], "Hf's_neighbours_in_the_pure_crystal": [{"to": "1 O", "distance_Å": 2.03, "stretching_constant_eV_per_Å2": 7.6}, {"to": "1 O", "distance_Å": 2.04, "stretching_constant_eV_per_Å2": 6.7}, {"to": "2 O", "distance_Å": 2.13, "stretching_constant_eV_per_Å2": 4.0}, {"to": "1 O", "distance_Å": 2.15, "stretching_constant_eV_per_Å2": 3.6}, {"to": "1 O", "distance_Å": 2.22, "stretching_constant_eV_per_Å2": 0.2}, {"to": "1 O", "distance_Å": 2.24, "stretching_constant_eV_per_Å2": 1.1}], "principal_stiffnesses_against_moving_that_atom_alone_eV_per_Å2": {"B": [16.7, 39.0, 53.1], "Hf in the pure crystal": [23.6, 24.7, 25.1]}}, "HSE06": {"mean_conductivity_at_300_K_without_free_carriers_W_per_m_K": {"pure": 13.0, "1e17 per cm³": 13.0, "1e18 per cm³": 13.0, "1e19 per cm³": 12.6, "1e20 per cm³": 9.86, "1e21 per cm³": 4.76}, "defects_per_cm3_that_lower_it_by": {"a tenth": 3e+19, "half": 4.3e+20}, "with_1e20_defects_per_cm3": {"fall_at_300_K_percent": 24, "added_thermal_resistivity_at_300_K_m_K_per_kW": 25, "conductivity_at_300_K_with_part_of_the_scattering_W_per_m_K": {"the change of mass alone": 12.2, "the change of the bonds alone": 9.39}, "other_conductivities_W_per_m_K": {"along a, at 300 K": {"pure": 13.2, "with_defects": 9.92}, "along b, at 300 K": {"pure": 14.6, "with_defects": 10.9}, "across a and b, at 300 K": {"pure": 11.4, "with_defects": 8.77}, "at 200 K": {"pure": 21.7, "with_defects": 13.9}, "at 400 K": {"pure": 9.49, "with_defects": 7.76}, "at 600 K": {"pure": 6.31, "with_defects": 5.58}, "with boundaries that limit free paths to 20 nm, at 300 K": {"pure": 5.4, "with_defects": 4.42}, "with boundaries that limit free paths to 100 nm, at 300 K": {"pure": 8.4, "with_defects": 6.34}, "with boundaries that limit free paths to 1000 nm, at 300 K": {"pure": 11.3, "with_defects": 8.36}}, "below_which_half_of_the_heat_is_carried_by_relaxation_times_at_300_K": {"frequency_THz": {"pure": 2.3}, "free_path_nm": {"pure": 41}}, "mean_scattering_rates_of_phonons_at_300_K_per_ns": {"1.5 THz": {"by_the_defects": 11, "by_their_mass_alone": 0.85, "by_their_bonds_alone": 14, "in_the_pure_crystal": 40}, "2 THz": {"by_the_defects": 35, "by_their_mass_alone": 2.5, "by_their_bonds_alone": 59, "in_the_pure_crystal": 61}, "3 THz": {"by_the_defects": 84, "by_their_mass_alone": 14, "by_their_bonds_alone": 100, "in_the_pure_crystal": 120}, "4 THz": {"by_the_defects": 94, "by_their_mass_alone": 38, "by_their_bonds_alone": 94, "in_the_pure_crystal": 190}, "6 THz": {"by_the_defects": 110, "by_their_mass_alone": 53, "by_their_bonds_alone": 120, "in_the_pure_crystal": 330}, "8 THz": {"by_the_defects": 120, "by_their_mass_alone": 17, "by_their_bonds_alone": 120, "in_the_pure_crystal": 670}}}, "lowest_resonance": {"frequency_THz": 4.3}, "the_guest's_neighbours": [{"to": "1 O", "distance_Å": 1.36, "stretching_constant_eV_per_Å2": 26.6}, {"to": "1 O", "distance_Å": 1.37, "stretching_constant_eV_per_Å2": 23.9}, {"to": "1 O", "distance_Å": 1.4, "stretching_constant_eV_per_Å2": 20.4}, {"to": "1 Hf", "distance_Å": 2.53, "stretching_constant_eV_per_Å2": 8.0}, {"to": "1 O", "distance_Å": 3.11, "stretching_constant_eV_per_Å2": -1.0}, {"to": "1 O", "distance_Å": 3.23, "stretching_constant_eV_per_Å2": -0.9}, {"to": "2 O", "distance_Å": 3.29, "stretching_constant_eV_per_Å2": -0.7}], "Hf's_neighbours_in_the_pure_crystal": [{"to": "1 O", "distance_Å": 2.03, "stretching_constant_eV_per_Å2": 7.2}, {"to": "1 O", "distance_Å": 2.04, "stretching_constant_eV_per_Å2": 6.5}, {"to": "2 O", "distance_Å": 2.12, "stretching_constant_eV_per_Å2": 4.0}, {"to": "1 O", "distance_Å": 2.15, "stretching_constant_eV_per_Å2": 3.6}, {"to": "1 O", "distance_Å": 2.22, "stretching_constant_eV_per_Å2": -0.2}, {"to": "1 O", "distance_Å": 2.23, "stretching_constant_eV_per_Å2": 1.0}], "principal_stiffnesses_against_moving_that_atom_alone_eV_per_Å2": {"B": [17.0, 41.6, 55.7], "Hf in the pure crystal": [24.0, 25.2, 25.5]}}, "PBEsol": {"mean_conductivity_at_300_K_without_free_carriers_W_per_m_K": {"pure": 13.2, "1e17 per cm³": 13.2, "1e18 per cm³": 13.2, "1e19 per cm³": 12.7, "1e20 per cm³": 9.91, "1e21 per cm³": 4.74}, "defects_per_cm3_that_lower_it_by": {"a tenth": 2.9e+19, "half": 4.1e+20}, "with_1e20_defects_per_cm3": {"fall_at_300_K_percent": 25, "added_thermal_resistivity_at_300_K_m_K_per_kW": 25, "conductivity_at_300_K_with_part_of_the_scattering_W_per_m_K": {"the change of mass alone": 12.3, "the change of the bonds alone": 9.39}, "other_conductivities_W_per_m_K": {"along a, at 300 K": {"pure": 13.0, "with_defects": 9.74}, "along b, at 300 K": {"pure": 15.4, "with_defects": 11.4}, "across a and b, at 300 K": {"pure": 11.3, "with_defects": 8.6}, "at 200 K": {"pure": 22.2, "with_defects": 14.1}, "at 400 K": {"pure": 9.56, "with_defects": 7.77}, "at 600 K": {"pure": 6.33, "with_defects": 5.57}, "with boundaries that limit free paths to 20 nm, at 300 K": {"pure": 5.37, "with_defects": 4.37}, "with boundaries that limit free paths to 100 nm, at 300 K": {"pure": 8.44, "with_defects": 6.32}, "with boundaries that limit free paths to 1000 nm, at 300 K": {"pure": 11.4, "with_defects": 8.35}}, "below_which_half_of_the_heat_is_carried_by_relaxation_times_at_300_K": {"frequency_THz": {"pure": 2.3}, "free_path_nm": {"pure": 42}}, "mean_scattering_rates_of_phonons_at_300_K_per_ns": {"1.5 THz": {"by_the_defects": 12, "by_their_mass_alone": 0.91, "by_their_bonds_alone": 16, "in_the_pure_crystal": 40}, "2 THz": {"by_the_defects": 38, "by_their_mass_alone": 2.7, "by_their_bonds_alone": 68, "in_the_pure_crystal": 60}, "3 THz": {"by_the_defects": 83, "by_their_mass_alone": 14, "by_their_bonds_alone": 99, "in_the_pure_crystal": 120}, "4 THz": {"by_the_defects": 93, "by_their_mass_alone": 39, "by_their_bonds_alone": 92, "in_the_pure_crystal": 180}, "6 THz": {"by_the_defects": 110, "by_their_mass_alone": 52, "by_their_bonds_alone": 120, "in_the_pure_crystal": 320}, "8 THz": {"by_the_defects": 120, "by_their_mass_alone": 16, "by_their_bonds_alone": 120, "in_the_pure_crystal": 670}}}, "lowest_resonance": {"frequency_THz": 4.3}, "the_guest's_neighbours": [{"to": "1 O", "distance_Å": 1.37, "stretching_constant_eV_per_Å2": 25.1}, {"to": "1 O", "distance_Å": 1.38, "stretching_constant_eV_per_Å2": 22.6}, {"to": "1 O", "distance_Å": 1.41, "stretching_constant_eV_per_Å2": 19.3}, {"to": "1 Hf", "distance_Å": 2.53, "stretching_constant_eV_per_Å2": 7.5}, {"to": "1 O", "distance_Å": 2.58, "stretching_constant_eV_per_Å2": -0.9}, {"to": "1 O", "distance_Å": 3.1, "stretching_constant_eV_per_Å2": -0.9}, {"to": "1 O", "distance_Å": 3.2, "stretching_constant_eV_per_Å2": -0.8}, {"to": "2 O", "distance_Å": 3.25, "stretching_constant_eV_per_Å2": -0.7}], "Hf's_neighbours_in_the_pure_crystal": [{"to": "1 O", "distance_Å": 2.03, "stretching_constant_eV_per_Å2": 7.2}, {"to": "1 O", "distance_Å": 2.04, "stretching_constant_eV_per_Å2": 6.7}, {"to": "2 O", "distance_Å": 2.13, "stretching_constant_eV_per_Å2": 4.1}, {"to": "1 O", "distance_Å": 2.15, "stretching_constant_eV_per_Å2": 3.5}, {"to": "1 O", "distance_Å": 2.22, "stretching_constant_eV_per_Å2": 0.3}, {"to": "1 O", "distance_Å": 2.22, "stretching_constant_eV_per_Å2": 1.7}], "principal_stiffnesses_against_moving_that_atom_alone_eV_per_Å2": {"B": [14.8, 38.8, 52.1], "Hf in the pure crystal": [23.0, 24.4, 24.5]}}}, "agreement": "At 300 K, 1e20 of these defects per cm³ lower the mean conductivity by 25% in r²SCAN, 24% in HSE06 and 25% in PBEsol. So the methods agree closely on the added resistivity, whose largest value is 1.02 times the smallest. Beside that of the Hf that it replaces, the guest's mean stiffness is 48% higher in r²SCAN, 53% higher in HSE06 and 47% higher in PBEsol. In every method the change of the bonds alone scatters more than that of mass. The lowest resonance is at 4.4 THz in r²SCAN, 4.3 THz in HSE06 and 4.3 THz in PBEsol.", "structure": {"host": {"cell_in_Å": {"r²SCAN": {"a": 5.09, "b": 5.158, "c": 5.266, "β": 99.473}, "HSE06": {"a": 5.091, "b": 5.147, "c": 5.263, "β": 99.523}, "PBEsol": {"a": 5.075, "b": 5.156, "c": 5.243, "β": 99.625}}, "sites_in_r²SCAN": [["Hf", "4e", 0.2237, 0.0417, 0.2922], ["O", "4e", 0.0523, 0.7422, 0.5209], ["O", "4e", 0.4295, 0.1655, 0.6568]], "starting_structure": "a measured one from the Crystallography Open Database"}, "the_guest's_place_in_r²SCAN_as_fractions_of_the_cell": [0.459, 0.121, 0.347], "nearby_atoms_in_r²SCAN_in_Å_from_the_guest_with_x_along_a_and_y_in_the_plane_of_a_and_b": [["B", 0.0, 0.0, 0.0], ["O", 0.06, 0.99, -0.94], ["O", 0.63, -1.23, -0.09], ["O", -0.3, 0.32, 1.33], ["Hf", 1.38, -0.86, 1.95], ["O", 2.4, 0.74, 0.69], ["Hf", 1.79, 2.22, -0.72], ["O", -2.87, 0.82, 0.83], ["O", -2.38, 0.75, -2.03], ["O", -1.87, -1.96, -1.81], ["O", -2.34, -2.06, 0.96], ["Hf", -1.63, 1.73, 2.27], ["Hf", -0.77, 1.7, -2.87], ["O", 0.13, -2.3, 2.56], ["O", 2.81, 0.64, -1.91]]}, "notes": {"on all the methods": ["These values are for this defect alone, spread at random, with no clusters or precipitates. The higher concentrations may be far more than the crystal can dissolve.", "A charged defect comes with free carriers or with other defects that balance its charge, and their own scattering is left out, as is any heat that carriers conduct. For a shallow dopant, the free carriers can scatter more than the dopant does.", "The charge's pull on the ions is included only within the supercell. In 16 tests in r²SCAN, carrying it on to 11 Å by Coulomb's law typically raised the added resistivity by about 10% (from −4 to +21%), so it's probably a little low here, unless other charges screen that pull. The rates at the lowest frequencies typically rose by half, and at most nearly threefold, while some others fell. In 56 more tests it moved the lowest resonance by over 10% in about a tenth, and at most by a factor of two.", "In r²SCAN the guest has moved 1.2 Å off the site of the Hf that it replaces, so it isn't a plain substitution, and is more like an interstitial beside a vacancy.", "Spin–orbit coupling is left out.", "In r²SCAN, the added resistivity at 1e20 per cm³ changes by 0.83% without the finest mesh of wavevectors, by relaxation times, and by 5% if the second neighbours' own force constants come from the strain alone.", "One of the pure crystal's shear moduli can be found from its long waves in two ways, which elasticity requires to agree. As speeds of sound, they differ by 9% in r²SCAN, probably from errors in the supercell's most distant force constants. ", "The fit of r²SCAN's third-order constants leaves 9.4% of the cubic forces unexplained, against 3 to 6% in most of our crystals, so the pure crystal's scattering is less sure.", "The pure crystal's own force constants and scattering rates were calculated once beforehand, in 731 core-hours, which the runs below leave out.", "VASP prints its BRMIX warning once in a charged cell's first, rough run, since that starts from neutral atoms' density. That one is harmless."]}, "run_times": ["r²SCAN relaxation in VASP (72 atoms): 670 s on 16 vCPUs (AMD EPYC).", "r²SCAN force constants in VASP, 4 runs (72 atoms): 427 to 2,205 s each on 16 vCPUs (AMD EPYC, Intel Xeon).", "the change in the force constants, and the supercell's stability, 4 runs: 1 to 3 s each on 4 vCPUs (AMD EPYC, Intel Xeon).", "r²SCAN relaxation in VASP, 2 runs (144 atoms): 445 to 1,671 s each on 32 vCPUs (AMD EPYC, Intel Xeon).", "r²SCAN force constants in VASP, 4 runs (144 atoms): 1,634 to 2,791 s each on 32 vCPUs (AMD EPYC, Intel Xeon).", "the T-matrix, and the Boltzmann equation in phono3py, 3 runs: 171 to 187 s each on 16 vCPUs (AMD EPYC, Intel Xeon).", "the scattering's phase shifts, for any resonances, 3 runs: 59 to 63 s each on 16 vCPUs (AMD EPYC).", "HSE06 relaxation in VASP (72 atoms): 1,106 s on 16 vCPUs (AMD EPYC).", "HSE06 force constants in VASP, 8 runs (72 atoms): 1,861 to 2,740 s each on 16 vCPUs (AMD EPYC, Intel Xeon).", "PBEsol relaxation in VASP (72 atoms): 205 s on 16 vCPUs (AMD EPYC).", "PBEsol force constants in VASP (72 atoms): 1,277 s on 16 vCPUs (AMD EPYC)."]}